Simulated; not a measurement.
{"formula": "Sr3CaCu", "space_group": "P2_1/m", "property": "relaxed structure and formation energy", "method": {"name": "r²SCAN", "program": "dft", "known_error": "On alloys and other crystals with few anions or none in our tests, it missed measured formation enthalpies by 0.05 eV per atom and volumes by 1.5% on average. Its competing phases and elements may have used any of our builds. Put on one zero, their energies agreed within 0.13 meV per atom in nine of ten, but about one magnetic run in fifty ended in another state."}, "notes": ["A learned potential took the relaxation's first steps, and DFT finished it. No distortion of lower symmetry was looked for, except any that an order of spins or orbitals brings, so the crystal may be unstable against one.", "The hull is built from a list of measured and predicted phases of these elements, in the same method. Most of those were relaxed by a learned potential and then loosely by DFT, which in a few left the potential's cell as it was.", "In our tests the cohesive energies of 22 transition metals missed by 0.4 eV per atom on average, and a compound carries its elements' errors in proportion.", "The states at the Fermi level are averaged over about 0.1 eV.", "A label such as Sr1 counts that element's sites, in the structure's order.", "The formation energy is relative to fcc Sr (ferromagnetic in r²SCAN, unlike the real metal; the moments lower that metal by about 8 meV per Sr atom), fcc Ca and fcc Cu.", "Our list of phases has no other structure of this formula, so none was compared.", "r²SCAN can give a metal moments that are too large, or that the real one lacks, and can choose the wrong order."], "caution": "Some of these results are doubtful; see the notes after them.", "structure": {"cell": {"a": 10.203, "b": 4.329, "c": 11.02, "beta": 116.57}, "sites": [["Sr", "2e", 0.0246, 0.25, 0.1749], ["Sr", "2e", 0.6206, 0.25, 0.7675], ["Sr", "2e", 0.7602, 0.25, 0.458], ["Ca", "2e", 0.3259, 0.25, 0.8996], ["Cu", "2e", 0.4348, 0.25, 0.4609]], "relaxed_in": "r²SCAN", "before_relaxation": {"source": "a calculated one from the Alexandria database", "space_group": "P2_1/m", "cell": {"a": 10.056, "b": 4.349, "c": 10.965, "beta": 117.27}, "sites": [["Sr", "2e", 0.031, 0.25, 0.1768], ["Sr", "2e", 0.6184, 0.25, 0.7704], ["Sr", "2e", 0.7651, 0.25, 0.4589], ["Ca", "2e", 0.3214, 0.25, 0.8999], ["Cu", "2e", 0.4265, 0.25, 0.455]]}}, "values": {"formation_energy_eV_per_atom": 0.019, "energy_above_hull_meV_per_atom": 62, "cohesive_energy_eV_per_atom": 2.25, "band_gap_eV": 0.0, "states_at_fermi_level_per_eV_per_atom": 0.71, "unenhanced_sommerfeld_coefficient_mJ_per_K2_per_mol_of_atoms": 1.67, "density_g_per_cm3": 2.8, "volume_Å3_per_atom": 43.54, "magnetic_order": "ferromagnetic", "kind_of_order_is_decided_in_this_method": false, "net_moment_μB_per_formula_unit": 0.33, "dimensions_of_bonding": 3, "is_polar": false, "nearest_neighbours_Å": {"Cu–Cu": 2.48, "Sr–Cu": 3.05, "Sr–Ca": 3.88}, "neighbours": {"Sr1": "2 Ca at 3.94 Å, 1 Cu at 3.96 Å and 9 Sr at 4.02 to 4.54 Å", "Sr2": "3 Cu (1 at 3.05 and 2 at 3.17 Å), 3 Ca (1 at 3.88 and 2 at 4.08 Å) and 8 Sr at 4.02 to 4.54 Å", "Sr3": "3 Cu (2 at 3.32 and 1 at 3.33 Å), 7 Sr at 4.16 to 4.33 Å and 2 Ca at 4.23 Å", "Ca": "7 Sr at 3.88 to 4.23 Å and 4 Ca (2 at 3.89 and 2 at 4.33 Å)", "Cu": "2 Cu at 2.48 Å (121° apart) and 7 Sr (6 at 3.05 to 3.33 and 1 at 3.96 Å)"}, "lowest_mixture_of_other_formulas": [{"formula": "Sr", "share_of_atoms": 0.6}, {"formula": "CaCu", "space_group": "P2_1/m", "share_of_atoms": 0.4, "formation_energy_eV_per_atom": -0.108, "structure_is_from": "the Materials Project"}], "energy_above_that_mixture_meV_per_atom": 62}, "notes_on_the_results": {"notes": ["The magnetic order is undecided, since no order with opposed spins was tried."]}, "run_times": {"relaxation_and_ground_state": ["The learned potential PET-MAD, first guess at the structure, which DFT may not use (10 atoms): 20 s on 4 vCPUs (AMD EPYC).", "r²SCAN single point, 2 runs (10 atoms): 17 s (80 k-points, light settings) and 52 s (24 k-points, spin-polarised) on 4 vCPUs (AMD EPYC).", "r²SCAN single point, 2 runs (10 atoms, 80 k-points, spin-polarised, light settings): 23 to 27 s each on 16 vCPUs (AMD EPYC).", "r²SCAN relaxation, 4 runs (10 atoms): from 22 s (84 k-points, 8 steps) to 97 s (100 k-points, spin-polarised, 7 steps) on 16 vCPUs, summing to 3.5 min.", "r²SCAN single point with band energies (10 atoms, 240 k-points, bands at 168 k-points, spin-polarised): 71 s on 16 vCPUs (AMD EPYC).", "Together these used 95 vCPU-minutes."]}}